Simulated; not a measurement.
{"formula": "C4H3BrN2O", "space_group": "P2_1/c", "property": "band gap", "method": {"name": "HSE06, without phonons or spin–orbit coupling, but for the values that name the coupling", "program": "dft", "known_error": ""}, "values": {"band_gap_eV": 3.39, "gap_type": "direct", "valence_top_at": "Γ", "conduction_bottom_at": "Γ", "least_direct_gap_eV": 3.39, "band_gap_with_spin_orbit_eV": 3.39}, "structure": {"cell": {"a": 3.837, "b": 17.168, "c": 7.757, "beta": 105.06}, "sites": [["C", "4e", 0.0448, 0.0897, 0.2446], ["C", "4e", 0.1701, 0.2489, 0.2668], ["C", "4e", 0.1582, 0.6385, 0.3829], ["C", "4e", 0.3129, 0.1238, 0.3817], ["H", "4e", 0.2736, 0.7524, 0.4592], ["H", "4e", 0.3747, 0.6199, 0.4955], ["H", "4e", 0.4802, 0.088, 0.4869], ["O", "4e", 0.2144, 0.1801, 0.7737], ["N", "4e", 0.0965, 0.7152, 0.369], ["N", "4e", 0.3776, 0.1992, 0.3906], ["Br", "4e", 0.0451, 0.0182, 0.7603]], "relaxed_in": "r²SCAN+rVV10", "starting_structure": "a measured one from the Crystallography Open Database"}, "ground_state": {"method": "r²SCAN+rVV10", "program": "dft", "energy_above_hull_meV_per_atom": 261, "band_gap_eV": 2.56, "magnetic_order": "none"}, "notes_on_the_results": {"notes": ["Spin–orbit coupling doesn't change the gap in r²SCAN on this structure, and so is taken not to change HSE06's.", "The remaining notes are on the crystal's structure and ground state.", "Its volume ends 6% smaller than in the measured structure from which it began. The calculation leaves out thermal and zero-point expansion."]}, "run_times": {"this_property": ["HSE06 single point with band energies (44 atoms, 20 k-points, bands at 6 k-points): 57 s on 32 vCPUs (Intel Xeon).", "r²SCAN single point (44 atoms, 20 k-points): 29 s on 4 vCPUs (Intel Xeon).", "r²SCAN single point (44 atoms, 100 k-points): 30 s on 16 vCPUs (Intel Xeon).", "r²SCAN single point with band energies, 2 runs (44 atoms, 20 k-points): 11 s (bands at 5 k-points) and 25 s (bands at 59 k-points) on 16 vCPUs (Intel Xeon).", "r²SCAN+SOC single point with band energies (44 atoms, 20 k-points, with a search for the band edges over many further k-points): 29 s on 16 vCPUs (Intel Xeon).", "Together these used 58 vCPU-minutes.", "Of these, the runs added for a study of the band edges with spin–orbit coupling (methods run: r²SCAN, r²SCAN+SOC) used 27 vCPU-minutes.", "A calculation may also rest on runs that weren't added for it."]}}